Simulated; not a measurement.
{"formula": "Y3Cu2Au", "space_group": "P-3m1", "property": "orbital make-up of the electronic states", "method": {"name": "r²SCAN, with Löwdin's projections of the states", "program": "our DFT code", "known_error": "In our tests on 61 crystals, our DFT code and VASP agreed within 0.05 eV on a centre and 1 point on a share nine times in ten, but another choice of orbitals often changes a share by 10 to 60% of itself, and typically moves a centre by 0.1 eV, or by 0.3 for an early metal's d and 0.7 for a metal's p."}, "notes": ["Our DFT code projects the states on free atoms' orbitals, made orthogonal by Löwdin's method, and our own script averages over energy, so counts and shares are approximate.", "A shell's centre is the mean energy of the middle 80% of its filled states, over all its element's atoms, and its marks are the means around their 10% and 90% points. Its count includes its share of the bonds, so a formally empty shell has one too.", "Energies are from the Fermi level, and states are counted down to −12 eV, or −17 for Y 4d. A shell may have gaps between its marks, so its centre is a mean and needn't be a level. Weight in a distant band can pull a mark far out, and the centre too.", "Densities of states are of both spins, and are converged to about 5%, except beside narrow peaks and in dips. Those at the Fermi level are averaged over about 0.1 eV, so beside a steep edge they take in its tail.", "The rest of the states lies in shells that aren't named, such as most elements' outer s, or in no orbital, as between the atoms. Most metals' empty p shells aren't projected on, so their neighbours' counts and shares take in part of that weight.", "The d shell of Y is wide enough to take in part of the neighbours' states, so its weight in the filled states and at the Fermi level can be too high.", "These states are calculated without spin–orbit coupling, which would split Au 5d."], "structure": {"cell": {"a": 4.96, "c": 12.185}, "sites": [["Y", "2c", 0, 0, 0.2451], ["Y", "2d", "1/3", "2/3", 0.0802], ["Y", "2d", "1/3", "2/3", 0.5843], ["Cu", "1a", 0, 0, 0], ["Cu", "1b", 0, 0, 0.5], ["Cu", "2d", "1/3", "2/3", 0.8389], ["Au", "2d", "1/3", "2/3", 0.333]], "relaxed_in": "r²SCAN", "starting_structure": "a calculated one from the Alexandria database"}, "values": {"filled_shells": {"Y 4d": {"electrons_per_atom": 2.2, "centre_eV": -2.14, "lower_mark_eV": -5.1, "upper_mark_eV": -0.3}, "Cu 3d": {"electrons_per_atom": 9.7, "centre_eV": -3.07, "lower_mark_eV": -3.4, "upper_mark_eV": -2.7}, "Au 5d": {"electrons_per_atom": 9.5, "centre_eV": -5.25, "lower_mark_eV": -5.5, "upper_mark_eV": -4.6}}, "states_at_the_fermi_level_per_eV_per_atom": 0.5, "mean_states_per_eV_per_atom_in_ranges_from_the_fermi_level": {"−1.5 to 0 eV": 0.58, "−0.3 to 0 eV": 0.57, "0 to 0.3 eV": 0.55, "0 to 1.5 eV": 0.73}, "shares_at_the_fermi_level_percent": {"Y 4d": 63, "Cu 3d": 5, "Au 5d": 3, "the rest": 29}, "states_at_the_fermi_level_per_eV_per_atom_of_its_element": {"Y 4d": 0.63, "Cu 3d": 0.081, "Au 5d": 0.075}}, "ground_state": {"method": "r²SCAN", "program": "our DFT code", "energy_above_hull_meV_per_atom": 28, "magnetic_order": "none"}, "notes_on_the_results": {"notes": ["Within 1.5 eV of the Fermi level the density of states, per eV and atom and averaged over about 0.1 eV, is highest (1.51) at +0.85 eV. It stays above half of that from +0.48 to +1.03 eV. Within 1.5 eV of the Fermi level it is lowest (0.10) at +1.20 eV."]}, "run_times": {"this_property": ["Our DFT code, r²SCAN single point with density of states (12 atoms, 192 k-points, 1,350-point k-mesh for the density of states): 40 s on 16 vCPUs (Intel Xeon)."]}}